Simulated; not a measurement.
{"formula": "SrYNi2As2", "space_group": "P-3m1", "property": "optical response and colour of a metal", "method": {"name": "r²SCAN", "program": "dft", "known_error": "In our tests on 21 metals, its reflectance near 633 nm missed the measured one by 4 percentage points in the median, but by 19 to 28 in copper, TiN and AuAl₂, and in an earlier test by 38 in VN."}, "notes": ["The spectrum is that of independent particles, without local fields or spin–orbit coupling. The free electrons' damping isn't calculated, but taken as 0.1 eV. The transitions between bands are smeared by 0.1 eV, and their lifetimes, which would smooth peaks and dips, are left out.", "A reflectance is a flat surface's at normal incidence, and the colour is that of its mirror reflection in daylight. They and ε are means over polarisations. The film is free-standing and has that mean ε, and the sunlight is AM1.5G. The sphere is far smaller than the wavelength, and a value for a range is a mean over photon energy. The dip is the lowest clear local minimum from 390 to 750 nm, and its place is only rough.", "The lowest plasmon is taken as the first energy at which ε₁ rises through zero with an ε₂ under 2, or under 5 if that zero is sharp. The strongest peak of energy loss can lie far higher. Over 8 eV ε₁ often grazes zero, so the plasmon can be many eV wide, and another zero could have counted. Its energy hasn't been tested against measurement."], "values": {"unscreened_plasma_energy_of_free_electrons_eV": 3.38, "least_unscreened_plasma_energy_over_polarisations_eV": 0.43, "polarisation_of_plasmon_and_onset": "across c", "lowest_plasmon_eV": 14.41, "interband_onset_eV": null, "reflectance_percent": {"450 nm": 28, "550 nm": 46, "633 nm": 42, "650 nm": 40}, "permittivity_at_633_nm": {"ε1": 3.4, "ε2": 11}, "dip_in_reflectance": {"wavelength_nm": 660, "reflectance_percent": 40}, "interband_ε2": {"0.5 eV": 23, "0.75 eV": 25, "1 eV": 23, "1.25 eV": 14, "1.5 eV": 9.7, "2 eV": 12, "3 eV": 5.2, "5 eV": 6.7}, "colour_CIELAB": {"L*": 72, "a*": -6, "b*": 19, "C*": 20}, "sunlight_absorbed_by_an_opaque_piece_percent": 52, "daylight_through_a_10_nm_film_percent": 41, "width_of_hyperbolic_range_eV": 0.15, "absorption_of_a_small_sphere_in_water_um2_per_um3": {"400 to 700 nm": 24, "700 to 1350 nm": 8.8}, "mean_interband_ε2_from_800_to_2500_nm": 20}, "structure": {"cell": {"a": 4.049, "c": 8.356}, "sites": [["Sr", "1a", 0, 0, 0], ["Y", "1b", 0, 0, 0.5], ["Ni", "2d", "1/3", "2/3", 0.2756], ["As", "2d", "1/3", "2/3", 0.7331]], "relaxed_in": "r²SCAN", "starting_structure": "a calculated one from the Alexandria database"}, "ground_state": {"method": "r²SCAN", "program": "dft", "energy_above_hull_meV_per_atom": 9, "magnetic_order": "none"}, "notes_on_the_results": {"notes": ["The free electrons' plasma energy is 3.38 eV (4.1 across c and 0.4 along c). The plasmon is given for light polarised across c, where the crystal conducts best. That polarisation's ε₁ first rises through zero at 1.87 eV, but with an ε₂ of 9.1 that is too damped to count as a plasmon. The lowest zero that is sharp, or has little loss, is the plasmon at 14.41 eV.", "Up to 8 eV, the mean ε₂ of the transitions between bands has local peaks of 33 at 0.6 eV, 8.3 at 4.4 eV and 8.1 at 6.5 eV. For light polarised across c, the ε₂ of the transitions between bands is already over 1 at 0.3 eV, the lowest energy that is looked at, so no onset is given. A clear window, in which it stays under 1 just above the plasmon, is looked for only where the plasmon lies under 5 eV.", "At 633 nm, depending on the polarisation, it reflects 42% across c and 40% along c, a contrast of 2 points.", "Between 0.5 and 5 eV, a small sphere of it in water absorbs with its most prominent peak at 2.41 eV, where its cross-section for each volume is 33 μm² per μm³ and ε is −1.5 + 5.2i for the polarisation that absorbs most. By 5 eV that cross-section has risen further, to 50. The sphere's plasmon needs ε₁ near −3.5 and a small ε₂.", "From 0.3 eV, the lowest energy that is looked at, to 0.45 eV the crystal is hyperbolic: ε₁ is negative for one polarisation and positive for another, and in both larger in size than ε₂. The loss matters least at 0.30 eV, where ε is −134 + 90i across c and 20 + 7.7i along c. Its upper end is set by the negative ε₁, and just beyond it ε is −45 + 47i across c."]}, "run_times": {"this_property": ["r²SCAN single point with independent-particle optics (6 atoms, 576 k-points, 99 bands, k·p interpolation between the k-points): 56 s on 4 vCPUs (AMD EPYC)."]}}